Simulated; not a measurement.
{"formula": "InGaSnF6", "space_group": "P3m1", "property": "Seebeck coefficient against doping and temperature", "of": {"carriers": "holes"}, "method": {"name": "Boltzmann equation at a constant relaxation time, on r²SCAN's bands with spin–orbit coupling and without rVV10", "program": "The DFT code and BoltzTraP2 26.3.1", "known_error": "In our only tests with gaps over 1 eV in r²SCAN, on three oxides and TiCoSb, whose gaps reach 2.2 eV, it fell short of all 14 measured coefficients, typically by a third."}, "notes": ["BoltzTraP2 interpolated the bands from 268 k-points that symmetry leaves distinct, and misses further points near the edges by about 1 meV.", "Each mass is that of one parabolic band with as many holes and the same conductivity or Seebeck coefficient.", "The values without an axis are for grains of all orientations side by side.", "While one sign of carrier conducts, the coefficient depends on how the relaxation time changes with energy, and not on its length. The second set of values has scattering in proportion to the density of states, which in doped crystals missed measurements by more, nearly always falling short, and sometimes had the wrong sign.", "Doping only moves the Fermi level in the static crystal's bands, which is crude at 10²¹ per cm³. Phonon drag and polarons are left out, and whether the crystal can be so doped or so heated isn't calculated.", "The remaining notes are on the crystal's structure and ground state.", "The gap of a halide in r²SCAN+rVV10 is typically 25 to 35% too narrow, by our tests."], "caution": "Some of these results are doubtful; see the notes after them.", "values": {"net_doping_per_cm3": [1e+18, 1e+19, 1e+20, 1e+21], "seebeck_coefficient_microvolt_per_K": {"300 K": [742, 544, 346, 157], "600 K": [801, 603, 404, 206], "900 K": [822, 624, 425, 224]}, "seebeck_coefficient_with_scattering_by_density_of_states_microvolt_per_K": {"300 K": [695, 497, 303, 133], "600 K": [790, 592, 394, 205], "900 K": [832, 634, 436, 240]}, "seebeck_coefficient_by_axis_microvolt_per_K": {"a": {"300 K": [745, 546, 350, 162], "600 K": [808, 609, 411, 212], "900 K": [828, 630, 431, 230]}, "c": {"300 K": [733, 535, 337, 142], "600 K": [779, 580, 382, 180], "900 K": [798, 600, 401, 199]}}, "conductivity_over_relaxation_time_1e18_per_ohm_m_s": {"300 K": [0.0067, 0.067, 0.67, 6.4], "600 K": [0.0059, 0.059, 0.59, 5.7], "900 K": [0.0053, 0.053, 0.52, 5.1]}, "conductivity_over_relaxation_time_by_axis_1e18_per_ohm_m_s": {"a": {"300 K": [0.0075, 0.075, 0.75, 7.3], "600 K": [0.0069, 0.069, 0.69, 6.8], "900 K": [0.0063, 0.063, 0.63, 6.2]}, "c": {"300 K": [0.005, 0.05, 0.5, 4.7], "600 K": [0.0039, 0.039, 0.39, 3.6], "900 K": [0.0031, 0.031, 0.31, 2.9]}}, "fermi_level_below_the_valence_band_top_eV": {"300 K": [-0.16, -0.1, -0.04, 0.04], "600 K": [-0.37, -0.25, -0.13, 0.0], "900 K": [-0.6, -0.42, -0.24, -0.05]}, "conductivity_mass_in_electron_masses": {"300 K": [4.2, 4.2, 4.2, 4.4], "600 K": [4.7, 4.7, 4.8, 4.9], "900 K": [5.4, 5.4, 5.4, 5.6]}, "seebeck_mass_in_electron_masses": {"300 K": [6.8, 6.8, 6.8, 6.5], "600 K": [5.4, 5.4, 5.4, 5.0], "900 K": [4.2, 4.2, 4.2, 3.9]}, "highest_power_factor_over_relaxation_time_1e10_W_per_m_K2_s": {"300 K": 16, "600 K": 24, "900 K": 25}, "doping_at_that_power_factor_per_cm3": {"300 K": 9e+20, "600 K": 1e+21, "900 K": 1e+21}, "seebeck_coefficient_at_that_power_factor_microvolt_per_K": {"300 K": 163, "600 K": 206, "900 K": 224}, "gap_of_these_bands_eV": 3.2}, "structure": {"cell": {"a": 5.692, "c": 4.987}, "sites": [["In", "1a", 0, 0, 0], ["Ga", "1b", "1/3", "2/3", 0.4426], ["Sn", "1c", "2/3", "1/3", 0.5212], ["F", "3d", 0.174, 0.826, 0.6454], ["F", "3d", 0.4981, 0.5019, 0.2327]], "relaxed_in": "r²SCAN+rVV10", "starting_structure": "a calculated one from the Alexandria database"}, "ground_state": {"method": "r²SCAN+rVV10", "program": "dft", "energy_above_hull_meV_per_atom": 80, "magnetic_order": "none"}, "notes_on_the_results": {"notes": ["The bands have a gap of 3.20 eV, against a gap of 3.28 eV without spin–orbit coupling.", "Within 0.3 eV of their top, the valence bands have maxima at H (2 valleys). Valleys with a barrier of under 15 meV between them count as one.", "The highest power factor is sought among the dopings of 10¹⁷ to 10²¹ per cm³ that give the coefficient the carriers' own sign, and leave the Fermi level within 0.5 eV of the gap. At 600 and 900 K it is still rising at one of those limits.", "The remaining notes are on the crystal's structure and ground state.", "The crystal's relaxation began in space group P3 with 9 atoms in the primitive cell, and ended within 0.03 Å of the higher symmetry of space group P3m1."]}, "run_times": {"this_property": ["r²SCAN single point, 2 runs (9 atoms): 9 s (80 k-points) and 18 s (324 k-points) on 4 vCPUs (AMD EPYC).", "r²SCAN single point with band energies, 2 runs (9 atoms, 80 k-points): 8 s (bands at 21 k-points) and 18 s (bands at 106 k-points) on 4 vCPUs (AMD EPYC).", "r²SCAN+SOC single point with band energies, 3 runs (9 atoms, 80 k-points): from 7 s (bands at 20 k-points) to 50 s (bands at 230 k-points) on 16 vCPUs (Intel Xeon), summing to 70 s.", "BoltzTraP2, band interpolation and Boltzmann transport (9 atoms, 8 bands, 268 irreducible k-points): 6 s on 4 vCPUs (Intel Xeon).", "BoltzTraP2, band interpolation and search for valleys (9 atoms, 8 bands, 268 irreducible k-points): 3 s on 4 vCPUs (Intel Xeon).", "Together these used 23 vCPU-minutes."]}}